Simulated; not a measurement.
{"formula": "K3Sc2TiTe6", "space_group": "C2/m", "property": "altermagnetism and spin splitting", "method": {"name": "r²SCAN+rVV10", "program": "dft", "known_error": "Its classing of a given order agreed with a second analysis for all 137 antiferromagnets in our tests, so it is as sure as the calculated order and structure."}, "notes": ["These values belong to the calculated collinear order, which may well not be the real one, and another order would have others.", "The values leave out spin–orbit coupling.", "The remaining notes are on the crystal's structure and ground state.", "Without a U, the gap in r²SCAN+rVV10 of a compound with moments on an open d shell can be several times too narrow.", "r²SCAN+rVV10 can choose the wrong magnetic order, or give one to a crystal that really has none."], "caution": "The crystal's structure or ground state is in some doubt; see the notes after the results.", "values": {"is_altermagnet": false, "largest_spin_moment_within_a_sphere_μB": 0.92}, "structure": {"cell": {"a": 7.338, "b": 12.73, "c": 8.424, "beta": 106.86}, "sites": [["K", "2a", 0, 0, 0], ["K", "4g", 0, 0.3313, 0], ["Sc", "4h", 0, 0.167, 0.5], ["Ti", "2d", 0, 0.5, 0.5], ["Te", "4i", 0.2396, 0, 0.6982], ["Te", "8j", 0.2299, 0.3366, 0.6984]], "relaxed_in": "r²SCAN+rVV10", "starting_structure": "a calculated one from the Alexandria database"}, "ground_state": {"method": "r²SCAN+rVV10", "program": "dft", "energy_above_hull_meV_per_atom": 9, "magnetic_order": "antiferromagnetic", "kind_of_order_is_decided_in_this_method": false}, "notes_on_the_results": {"notes": ["In the calculated order, spins are opposed in 2/3 of the Ti–Ti pairs at 7.34 Å and in none at 8.42 Å. The real crystal's pattern can be another.", "It isn't an altermagnet, since a translation takes one spin's atoms to the other's, which makes the two spins' bands the same at every k-point. None of the orders that were searched is one.", "The remaining notes are on the crystal's structure and ground state.", "In its magnetic order, a distortion shifts atoms by up to 0.02 Å, which is averaged out in the structure that is given."]}}